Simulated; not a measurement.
{"formula": "BaTiO3", "space_group": "R3m", "property": "point defect", "of": {"defect": "K on Ba's site"}, "method": {"name": "HSE06 supercell at one k-point, with the atoms relaxed from where r²SCAN left them after a search in PBEsol, and corrected for its size, with r²SCAN's changes of energy in a larger supercell of 130 atoms", "program": "VASP 6.6.1, with our DFT code for the band gap and the permittivities, and pydefect 0.10.1 for the correction", "known_error": "Only two deep acceptors' levels were checked, which were 0.06 and 0.13 eV deeper than measured; those tests had no larger supercell and no relaxation in the hybrid."}, "notes": ["Charges from +1 to −1 were calculated, in a supercell of 60 atoms whose images lie 9.8 Å apart. There, at one mean-value k-point, away from Γ, VASP relaxed 17 defect structures with PBEsol, and then, with r²SCAN, the best at each charge that the defect held. A relaxation stops, often at its first step in the second functional, once it is predicted to gain under 4 meV more in the first or 8 meV in the second, and that gain is counted. One that runs out of steps may have up to 50 meV left. The size correction (after Kumagai and Oba) uses a static permittivity of 24 to 46 by axis.", "This K has no valence electron left to give once the defect's charge is −1, so at +1 the further holes are on the host's atoms, some of which may have formed a new bond. Only the nearest neighbours are listed, so longer bonds may be left out.", "In such a compound of Ti, HSE06's gap may be too wide as well as too narrow, and the levels' depths err with it.", "The remaining notes are on the crystal's structure and ground state.", "The gap in r²SCAN is typically 20 to 30% too narrow, by our tests."], "caution": "Some of these results are doubtful; see the notes after them.", "values": {"host_band_gap_eV": 4.2, "stable_charges": null, "transition_levels": [{"charges": "+1/-1", "above_valence_band_eV": null, "below_conduction_band_eV": null}]}, "structure": {"cell": {"a": 5.68, "c": 6.994}, "sites": [["Ba", "3a", 0, 0, 0], ["Ti", "3a", 0, 0, 0.4865], ["O", "9b", 0.1635, 0.8365, 0.3496]], "relaxed_in": "r²SCAN", "starting_structure": "a measured one from the Crystallography Open Database"}, "ground_state": {"method": "r²SCAN", "program": "our DFT code", "energy_above_hull_meV_per_atom": 0, "magnetic_order": "none"}, "notes_on_the_results": {"notes": ["VASP then relaxed the perfect cell and three of the defect's structures in HSE06, on the same lattice. The perfect cell's atoms moved by up to 0.03 Å, which gained 0.13 eV, and the defect's structures were given the same moves beforehand. The valence-band top is the perfect cell's highest level, moved by r²SCAN's step from its k-point to the true top. The gap of 4.20 eV is HSE06's by our DFT code on r²SCAN's structure, plus the 0.24 eV by which relaxing widened it at the cell's k-point.", "The study in r²SCAN has these doubts. At a charge of +1, but for the move of the valence-band top to HSE06's, holes are bound hardly more deeply than in the perfect crystal, if at all, and may lie on the host. So that charge isn't counted. Whether a charge more positive than −1 is stable isn't known, since that turns on an energy that this method can't give. The hybrid started only from its structures, so a level beside a charge of +1 isn't settled here either.", "With r²SCAN, VASP also relaxed the states that are stable or nearly so in a larger supercell, of 130 atoms whose images lie 12.7 Å apart, and corrected them likewise. That changed their energies by −0.01 eV at +1, −0.03 eV at 0 and −0.01 eV at −1. HSE06 wasn't run in that cell, and its energies at those charges are given the same changes.", "As the Fermi level rises through the gap, the defect's charge seems to go from +1 to −1. (+1/−1) isn't settled, and came out 0.68 eV above the valence-band top and 3.52 eV below the conduction-band bottom. It takes more than one electron at once (negative U), and there the charge 0 lies 0.19 eV higher.", "Counting from the valence-band top, the study from r²SCAN's energies, in HSE06's gap of 3.96 eV on r²SCAN's structure, has (+1/−1) at 0.47 eV. Not all of that study's levels are settled.", "At a charge of −1, it has 12 O at 2.80 to 2.96 Å and 3 Ti at 3.37 to 3.41 Å, where Ba had 12 O at 2.76 to 2.94 Å and 3 Ti at 3.38 to 3.44 Å. At a charge of +1, it has 12 O at 2.56 to 3.13 Å, where Ba had 12 O at 2.76 to 2.94 Å, and one O atom has moved 0.8 Å off its site.", "The defect's own relaxation in HSE06 gained 0.07 eV at +1, 0.05 eV at 0 and 0.00 eV at −1.", "The following capture's numbers are only for information, and aren't settled, since one of its two states isn't counted as stable. At a charge of 0 the defect can capture an electron from the conduction-band bottom, which frees 3.71 eV. The atoms then move, by 2.3 amu^½ Å in mass-weighted distance, and give 1.25 eV to phonons, so the emission peaks at 2.47 eV. Of that relaxation, 0.38 eV is the correction for the cell's size, mostly for the ions' polarisation beyond it. The motion and its forces are only those within the cell. By the forces that set off that motion, the phonons' mean energy is 55 meV, and so the Huang–Rhys factor is 23. That makes the band 0.62 eV wide at half its height in the cold, and 0.70 eV at 300 K. The two states' parabolas cross 1.2 eV up, which is the classical barrier to capture without light. Any error in HSE06's gap passes into these energies. This capture is at the level (0/−1), 0.49 eV above the valence-band top and 3.71 eV below the conduction-band bottom. That isn't among the levels above, since the state at a charge of 0 misses being stable by 0.19 eV where it comes nearest. In that state, with one unpaired electron and 70% of the atoms' spin on one O, it has 12 O at 2.79 to 2.92 Å and 2 Ti at 3.33 to 3.37 Å, where Ba had 12 O at 2.76 to 2.94 Å and 2 Ti at 3.38 to 3.44 Å."]}, "run_times": {"this_property": ["Our DFT code, r²SCAN single point, 2 runs (5 atoms): 6 s (128 k-points) and 8 s (9×9×9 k-mesh) on 4 vCPUs (AMD EPYC).", "Our DFT code, HSE06 single point with band energies (5 atoms, 128 k-points, bands at 2 k-points): 14 s on 16 vCPUs (AMD EPYC).", "Our DFT code, r²SCAN single point with band energies (5 atoms, 250 k-points, bands at 4 k-points): 6 s on 4 vCPUs (AMD EPYC).", "Our DFT code, r²SCAN DFPT Γ-point phonons, permittivity and Born charges with their ground state (5 atoms, 128 k-points, 128-point k-mesh for the density and further k-points of its own for the field's response): 19 s on 4 vCPUs (AMD EPYC).", "pydefect, finite-size charge corrections, 30 runs: 1 to 3 s each on 4 vCPUs, summing to 71 s.", "Its runs, timed or not, include those on the perfect crystal, and the semilocal search for the defect's structures."]}}